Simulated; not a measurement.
{"material": "Pm-3m CoAl(110) on I4₁/amd Mo₂N(100)", "family": "joints between two conductors", "design": {"substrate": "Mo2N", "film": "CoAl", "fit": 1}, "method": "One abrupt interface between two stoichiometric slabs in vacuum, at 0 K, with the film strained to the substrate. Indices are on the axes of each space group's standard setting. Each crystal was relaxed beforehand in r²SCAN+rVV10 in VASP. The learned potential PET-MAD ranked its faces and endings, and with D3 chose the arrangement, and but for magnetic metals and some other magnets set the film's thinning and inner displacements and each slab's far face, which DFT holds as they are. r²SCAN+rVV10 in our DFT code (PAW, 480 eV, dipole correction) relaxed up to 6 Å on each side of the interface, and the same atoms of each slab alone, for up to three pairs of endings. The values are those of the pair with the highest work of separation less the cost of its two cuts, which is the potential's less what the bare slabs gain in DFT.", "check_against_measurements": {"summary": "The works were compared with published values for 30 pairs. The 6 pairs of solid elements, whose values rest on estimated surface energies, were 0.27 J/m² off (root mean square), but the 24 of a metal on a carbide, nitride or boride, mostly measured as liquid drops and then raised by 28% (the median by which the solid metals' calculated surface energies exceed their liquids' measured surface tensions), were 1.3 J/m² too high on average, and their differences hardly beat predicting none (1.15 against 1.26 J/m²). The work functions of 41 faces, nearly all of elements, were 0.31 eV off, and 0.11 eV too low on average. Works between other compounds, and the distance, are unchecked. About a fifth of the library was added after this comparison: most of its magnets, ordered alloys and semimetals, every crystal of over 24 atoms, and those with Pr, Nd or a noble gas.", "properties": {"work of separation": {"bar": "missed, with an error in a change of 1.18 J/m², against a bar of 0.45 and 1.44 for predicting no change", "least_change_taken_as_resolved": "1.45 J/m²"}, "contact potential": {"bar": "missed, with an error in a change of 0.41 eV, against a bar of 0.30 and 0.82 for predicting no change", "least_change_taken_as_resolved": "0.45 eV"}}}, "warnings": ["Nothing tests how far the two crystals would react in time, or whether this interface could be grown. Other faces, endings or oxygen contents can give very different values."], "substrate": {"formula": "Mo2N", "space_group": "I4_1/amd", "lattice_lengths_A": [4.255, 4.255, 7.913], "face": "(100)", "cells_in_the_ending": 1, "outer_planes_before_relaxing": "Mo₄N₂, Mo₄N₂ at 2.1 Å", "on_the_relaxed_bare_face": "each element's outermost atom lies at a depth of 0.0 Å for N and 0.3 Å for Mo", "bare_work_function_eV": 4.02}, "film": {"formula": "CoAl", "space_group": "Pm-3m", "lattice_lengths_A": [2.817, 2.817, 2.817], "face": "(110)", "cells_in_the_ending": 1, "outer_planes_before_relaxing": "CoAl, CoAl at 2.0 Å", "on_the_relaxed_bare_face": "each element's outermost atom lies at a depth of 0.0 Å for Al and 0.2 Å for Co", "note": "The lattice lengths are the unstrained crystal's, and the bare levels the strained film's.", "bare_work_function_eV": 5.0}, "fit": "6 cells of CoAl(110) on 2 of Mo₂N(100), with [1-10] along [001], in 67.3 Å² and 144 atoms; the film is strained by +0.7% and −0.7% in the plane and +0.1% along its normal", "values": {"work_of_separation_J_per_m2": 3.51, "shortest_distance_across_A": 1.97, "contact_potential_eV": 0.98}, "standard_errors": {}, "definitions": {"work_of_separation_J_per_m2": "The energy to part the interface into two relaxed slabs, with the film still strained.", "shortest_distance_across_A": "The shortest distance between an atom of the substrate and one of the film.", "contact_potential_eV": "The film's work function less the substrate's, on the bare faces that join."}, "search": ["the learned potential PET-MAD, with D3's dispersion, relaxed 32 placings, and has a work of separation of 3.62 J/m² for this one", "Mo₂N ends, before relaxing and in one cell of its face, in Mo₄N₂, Mo₄N₂ at 2.1 Å", "CoAl ends, before relaxing and in one cell of its face, in CoAl, CoAl at 2.0 Å"], "other_endings": [], "bonding": "shortest distance across 1.97 Å (Co–N, the film's atom first); contacts within 1.17 times their covalent radii and 0.7 Å of both atoms' shortest: Co–N 3.0 per nm² at 1.97 Å, Al–N 1.5 per nm² at 2.09 Å, Co–Mo 11.9 per nm² at 2.25–2.93 Å, Al–Mo 11.9 per nm² at 2.59–2.91 Å", "structure": {"cell_A": [[0.0, 7.913, 0.0], [-8.51, 0.0, 0.0], [0.0, 0.0, 38.4]], "symbols": "Mo Mo Mo Mo N N Mo Mo Mo Mo N N Mo Mo Mo Mo N N Mo Mo Mo Mo N N Mo Mo Mo Mo N N Mo Mo Mo Mo N N Mo Mo Mo Mo N N Mo Mo Mo Mo N N Mo Mo Mo Mo N N Mo Mo Mo Mo N N Mo Mo Mo Mo N N Mo Mo Mo Mo N N Co Al Co Al Co Al Co Al Co Al Co Al Co Al Co Al Co Al Co Al Co Al Co Al Co Al Co Al Co Al Co Al Co Al Co Al Co Al Co Al Co Al Co Al Co Al Co Al Co Al Co Al Co Al Co Al Co Al Co Al Co Al Co Al Co Al Co Al Co Al Co Al", "substrate_atoms": 72, "positions_from_the_learned_potential_A": [[-2.13, 5.97, 7.96], [-4.26, 7.86, 7.97], [-8.51, 3.79, 8.07], [-2.13, 2.14, 8.07], [-4.26, 5.77, 7.67], [-2.13, 0.15, 7.67], [-8.51, 1.75, 10.06], [-2.13, 4.18, 10.06], [-2.12, 7.83, 9.92], [-4.26, 6.0, 9.92], [-2.13, 2.04, 10.06], [-4.26, 3.88, 10.05], [-2.13, 5.81, 12.16], [-4.25, 0.13, 12.16], [-8.51, 3.86, 12.16], [-2.13, 2.08, 12.16], [-4.26, 5.95, 12.07], [-2.13, 7.89, 12.07], [-0.0, 1.84, 14.26], [-2.12, 4.13, 14.23], [-2.13, 7.87, 14.21], [-4.26, 6.01, 14.22], [-2.13, 2.04, 14.3], [-4.26, 3.92, 14.27], [-2.1, 5.79, 16.34], [-4.25, 0.18, 16.36], [-8.51, 3.86, 16.41], [-2.11, 2.06, 16.4], [-4.26, 6.0, 16.33], [-2.11, 7.88, 16.34], [-0.0, 1.92, 18.51], [-2.12, 4.18, 18.36], [-2.25, 7.9, 18.41], [-4.25, 6.05, 18.41], [-2.16, 2.06, 18.63], [-4.26, 3.96, 18.5], [-6.38, 5.97, 7.96], [-0.0, 7.86, 7.97], [-4.25, 3.79, 8.07], [-6.38, 2.14, 8.07], [-0.0, 5.77, 7.67], [-6.38, 0.15, 7.67], [-4.25, 1.75, 10.06], [-6.38, 4.18, 10.06], [-6.38, 7.83, 9.92], [-0.0, 6.0, 9.92], [-6.38, 2.04, 10.06], [-8.51, 3.88, 10.05], [-6.38, 5.81, 12.16], [-8.51, 0.13, 12.16], [-4.25, 3.86, 12.16], [-6.38, 2.08, 12.16], [-0.01, 5.95, 12.07], [-6.38, 7.89, 12.07], [-4.26, 1.84, 14.22], [-6.38, 4.13, 14.23], [-6.38, 7.87, 14.21], [-8.51, 6.03, 14.24], [-6.39, 2.04, 14.3], [-0.0, 3.93, 14.23], [-6.42, 5.79, 16.34], [-8.51, 0.18, 16.51], [-4.25, 3.89, 16.41], [-6.4, 2.07, 16.4], [-0.0, 5.99, 16.38], [-6.39, 7.88, 16.34], [-4.26, 1.86, 18.39], [-6.38, 4.18, 18.36], [-6.25, 7.9, 18.41], [-8.5, 6.16, 18.74], [-6.35, 2.06, 18.62], [-0.0, 4.08, 18.42], [-5.67, 3.95, 30.57], [-7.09, 1.98, 30.73], [-5.67, 1.97, 28.64], [-7.09, 3.95, 28.68], [-5.67, 3.95, 26.68], [-7.09, 1.97, 26.69], [-5.65, 1.97, 24.69], [-7.07, 3.95, 24.72], [-5.63, 3.94, 22.69], [-7.06, 1.97, 22.77], [-5.87, 1.93, 20.54], [-7.17, 3.97, 20.88], [-5.67, 7.91, 30.57], [-7.09, 5.93, 30.73], [-5.67, 5.93, 28.64], [-7.09, 7.91, 28.68], [-5.67, 7.91, 26.68], [-7.09, 5.93, 26.69], [-5.64, 5.93, 24.7], [-7.07, 7.91, 24.72], [-5.64, 0.01, 22.68], [-7.03, 5.93, 22.78], [-5.8, 5.94, 20.57], [-7.21, 7.87, 20.81], [-8.51, 3.95, 30.57], [-1.42, 1.98, 30.73], [-8.51, 1.97, 28.64], [-1.42, 3.95, 28.68], [-8.51, 3.95, 26.68], [-1.42, 1.97, 26.69], [-8.51, 1.97, 24.73], [-1.44, 3.95, 24.72], [-8.51, 3.95, 22.84], [-1.45, 1.97, 22.77], [-8.51, 1.97, 20.96], [-1.34, 3.97, 20.88], [-8.51, 7.91, 30.57], [-1.42, 5.93, 30.73], [-8.51, 5.93, 28.64], [-1.42, 7.91, 28.68], [-8.51, 7.91, 26.68], [-1.42, 5.93, 26.69], [-8.51, 5.93, 24.73], [-1.44, 7.91, 24.72], [-8.51, 7.9, 22.82], [-1.47, 5.93, 22.78], [-8.51, 5.92, 21.0], [-1.3, 7.87, 20.81], [-2.83, 3.95, 30.57], [-4.25, 1.98, 30.73], [-2.83, 1.97, 28.64], [-4.25, 3.95, 28.68], [-2.83, 3.95, 26.68], [-4.25, 1.97, 26.69], [-2.86, 1.97, 24.69], [-4.25, 3.95, 24.69], [-2.87, 3.94, 22.69], [-4.25, 1.97, 22.56], [-2.64, 1.93, 20.54], [-4.25, 3.97, 20.56], [-2.83, 7.91, 30.57], [-4.25, 5.93, 30.73], [-2.83, 5.93, 28.64], [-4.25, 7.91, 28.68], [-2.83, 7.91, 26.68], [-4.25, 5.93, 26.69], [-2.87, 5.93, 24.7], [-4.25, 7.91, 24.68], [-2.86, 0.01, 22.68], [-4.25, 5.94, 22.57], [-2.71, 5.94, 20.57], [-4.25, 7.9, 20.53]], "relaxed_positions_A": [[-2.13, 5.97, 7.96], [-4.26, 7.86, 7.97], [-8.51, 3.79, 8.07], [-2.13, 2.14, 8.07], [-4.26, 5.77, 7.67], [-2.13, 0.15, 7.67], [-8.51, 1.75, 10.06], [-2.13, 4.18, 10.06], [-2.12, 7.83, 9.92], [-4.26, 6.0, 9.92], [-2.13, 2.04, 10.06], [-4.26, 3.88, 10.05], [-2.13, 5.81, 12.16], [-4.25, 0.13, 12.16], [-8.51, 3.86, 12.16], [-2.13, 2.08, 12.16], [-4.26, 5.95, 12.07], [-2.13, 7.89, 12.07], [0.0, 1.87, 14.31], [-2.13, 4.08, 14.23], [-2.12, 7.85, 14.22], [-4.26, 6.01, 14.23], [-2.13, 2.0, 14.29], [-4.26, 3.94, 14.26], [-2.1, 5.8, 16.35], [-4.25, 0.12, 16.35], [-8.51, 3.84, 16.41], [-2.11, 2.04, 16.39], [-4.25, 5.94, 16.36], [-2.12, 7.88, 16.39], [0.0, 1.9, 18.61], [-2.12, 4.11, 18.38], [-2.26, 7.83, 18.46], [-4.26, 6.05, 18.46], [-2.16, 2.01, 18.61], [-4.26, 3.97, 18.5], [-6.38, 5.97, 7.96], [-0.0, 7.86, 7.97], [-4.25, 3.79, 8.07], [-6.38, 2.14, 8.07], [-0.0, 5.77, 7.67], [-6.38, 0.15, 7.67], [-4.25, 1.75, 10.06], [-6.38, 4.18, 10.06], [-6.38, 7.83, 9.92], [-0.0, 6.0, 9.92], [-6.38, 2.04, 10.06], [-8.51, 3.88, 10.05], [-6.38, 5.81, 12.16], [-8.51, 0.13, 12.16], [-4.25, 3.86, 12.16], [-6.38, 2.08, 12.16], [-0.01, 5.95, 12.07], [-6.38, 7.89, 12.07], [-4.25, 1.86, 14.25], [-6.39, 4.08, 14.23], [-6.39, 7.85, 14.22], [-8.51, 6.03, 14.23], [-6.38, 2.0, 14.29], [-0.0, 3.95, 14.24], [-6.41, 5.8, 16.35], [-8.51, 0.11, 16.45], [-4.26, 3.86, 16.41], [-6.4, 2.04, 16.39], [0.0, 5.93, 16.37], [-6.39, 7.88, 16.39], [-4.25, 1.87, 18.41], [-6.39, 4.11, 18.38], [-6.25, 7.83, 18.46], [-8.51, 6.07, 18.75], [-6.35, 2.01, 18.61], [0.0, 4.02, 18.43], [-5.67, 3.94, 30.64], [-7.09, 1.97, 30.8], [-5.67, 1.96, 28.71], [-7.09, 3.94, 28.75], [-5.67, 3.94, 26.75], [-7.09, 1.96, 26.76], [-5.65, 1.96, 24.74], [-7.07, 3.94, 24.79], [-5.63, 3.93, 22.73], [-7.06, 1.95, 22.8], [-5.89, 1.9, 20.53], [-7.18, 3.94, 20.92], [-5.67, 7.9, 30.64], [-7.09, 5.92, 30.8], [-5.67, 5.92, 28.71], [-7.09, 7.9, 28.75], [-5.67, 7.9, 26.75], [-7.09, 5.92, 26.76], [-5.65, 5.92, 24.75], [-7.07, 7.9, 24.78], [-5.65, -0.01, 22.73], [-7.05, 5.91, 22.83], [-5.79, 5.91, 20.62], [-7.21, 7.85, 20.86], [-8.51, 3.94, 30.64], [-1.42, 1.97, 30.8], [-8.51, 1.96, 28.71], [-1.42, 3.94, 28.75], [-8.51, 3.94, 26.75], [-1.42, 1.96, 26.76], [-8.51, 1.96, 24.78], [-1.44, 3.94, 24.79], [-8.51, 3.94, 22.89], [-1.45, 1.95, 22.8], [-8.51, 1.95, 20.96], [-1.33, 3.94, 20.92], [-8.51, 7.9, 30.64], [-1.42, 5.92, 30.8], [-8.51, 5.92, 28.71], [-1.42, 7.9, 28.75], [-8.51, 7.9, 26.75], [-1.42, 5.92, 26.76], [-8.51, 5.92, 24.79], [-1.44, 7.9, 24.78], [-8.51, 7.88, 22.87], [-1.46, 5.91, 22.83], [-8.51, 5.89, 20.98], [-1.3, 7.85, 20.86], [-2.84, 3.94, 30.64], [-4.25, 1.97, 30.8], [-2.84, 1.96, 28.71], [-4.26, 3.94, 28.75], [-2.84, 3.94, 26.75], [-4.26, 1.96, 26.76], [-2.86, 1.96, 24.74], [-4.26, 3.93, 24.75], [-2.88, 3.93, 22.73], [-4.26, 1.95, 22.61], [-2.62, 1.9, 20.53], [-4.26, 3.93, 20.58], [-2.84, 7.9, 30.64], [-4.25, 5.92, 30.8], [-2.84, 5.92, 28.71], [-4.26, 7.9, 28.75], [-2.84, 7.9, 26.75], [-4.26, 5.92, 26.76], [-2.87, 5.92, 24.75], [-4.26, 7.9, 24.74], [-2.86, -0.01, 22.73], [-4.26, 5.92, 22.63], [-2.72, 5.91, 20.62], [-4.26, 7.89, 20.58]], "largest_force_eV_per_A": 0.063}, "run_times": ["structure search with the learned potential PET-MAD and D3 (144 atoms): 252 s on 16 vCPUs (AMD EPYC).", "r²SCAN+rVV10 relaxation of a slab in our DFT code, 3 runs (72 to 144 atoms): 66 to 793 s each on 16 vCPUs (Intel Xeon).", "r²SCAN+rVV10 single point of a slab in our DFT code, 3 runs (72 to 144 atoms): 47 to 475 s each on 16 vCPUs (Intel Xeon)."]}